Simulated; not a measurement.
{"material": "amorphous Si₀.₆Ga₀.₄O₁.₈ on Si", "family": "amorphous insulators on silicon, germanium and other cubic channels", "design": {"channel": "Si", "host": "Si", "guest": "Ga", "share": 0.4, "nitrogen": 0}, "what": "one periodic stack of amorphous Si₀.₆Ga₀.₄O₁.₈ and Si(001), with two interfaces", "formula": "Ga18O97Si115", "method": "A stack is periodic, with two abrupt interfaces on Si(001), and has no native oxide, interlayer, hydrogen or fixed charge. The insulator has just enough extra anions to take the electrons of the faces' cut bonds. The insulator was melted and quenched between the faces by the learned potential PET-MAD, with every mass set to 25 u, under restraints that keep the channel whole, its back bonds free of anions, the anions apart and the film unpolarised. Then r²SCAN relaxed it for up to about eight steps at one k-point, with the channel's inner planes held, and lined up the two sides by the potentials at their atoms. The insulator's edges are medians over 6 cells of the glass alone, which PET-MAD quenched and r²SCAN relaxed. They are from PBE0 with 1/ε∞ of exact exchange, in one snapshot of PET-MAD's zero-point and 300 K vibrations. The channel's edges are HSE06's at r²SCAN's lattice, with the valence edge raised as spin–orbit coupling raises r²SCAN's. The code is our DFT code, but for the channel's lattice and spin–orbit shift and the glass's ε∞, which are VASP's.", "check_against_measurements": {"summary": "This method failed its check, against internal photoemission from one group on 12 channels and photoemission from seven groups on silicon. Between channels, a change in the insulator's conduction edge over the channel's valence edge was 0.68 eV off (root mean square), where 0.5 was allowed and predicting no change gives 0.70. A change of insulator was 0.69 eV off for electrons, against 0.64, and 0.87 for holes, against 0.92. Without silica, both were about twice as far off as predicting no change. Against internal photoemission, the conduction edges of insulators other than silica lay 0.5 eV too low on silicon, on average, and 0.5 eV too high on germanium. Barriers for holes were 0.7 eV too high on average, and Al₂O₃'s and HfO₂'s on silicon 0.9 to 2.3 eV too high. Nine of the alloy channels weren't compared, SiGe among them. The channel's gap, which the barrier for electrons subtracts, is unchecked, as are the density, the permittivity and the bonds.", "properties": {}}, "caveats": ["The potential feels no long-range field, and it sets where the ions near the interface end up, and so the interface's dipole. Melting eight pairs again in r²SCAN moved their mean barriers by up to 0.7 eV, and the standard errors leave that out.", "A stack has a gap if r²SCAN gives it over 0.3 eV at its one k-point. The others are averaged in, and the mean is unsound if they are the majority.", "By our own rule, a cell is partly crystallised if its cations' strongest Bragg peak is over half a perfect crystal's. Glassy ones have 0.15 to 0.4 of it, and some lie between.", "The hybrid's gaps of these glasses can miss those of real films by about 2 eV either way. Silica's is 9.9 eV against a measured 8.9 (Afanas'ev and Stesmans, 2000)."], "against_photoemission": "This very pair wasn't compared. In the check's Si₀.₆Hf₀.₄O₂ on Si, the insulator's conduction edge over the channel's valence edge is 0.28 eV above one group's measured value, and the barrier for holes is 1.22 eV above one group's measured value. In the check's SiO₂ on Si, the insulator's conduction edge over the channel's valence edge is 0.11 eV below the median of 3 series of measurements (whose values span 0.2 eV), and the barrier for holes is 1.13 eV above the median of 5 series of measurements (whose values span 0.5 eV). This design may miss by another amount.", "this_stack": {"electron_barrier_ev": 0.889, "hole_barrier_ev": 5.309, "r2scan_gap_at_one_k_point_ev": 0.185}, "mean_of_all_stacks": {"electron_barrier_ev": 1.903, "hole_barrier_ev": 4.294, "percent_with_a_gap": 50.0}, "partly_crystallised": false, "strongest_bragg_peak_of_the_cations": 0.355, "mean_atom_of_the_channel_faces": {"bonds_to_insulator_anions": 2.0, "bonds_to_insulator_cations": 0.062, "bonds_along_the_face": 0.0, "share_with_under_four_bonds": 0.062}, "largest_force_left_ev_angstrom": 0.106, "quench_ps": 13.8, "structure_from_learned_potential": {"lattice_angstrom": [[10.88, 0.0, 0.0], [0.0, 10.88, 0.0], [0.0, 0.0, 32.805]], "sites_fractional": [["Si", 0.9801, 0.9784, 0.4138], ["Si", 0.2747, 0.2376, 0.4159], ["Si", 0.9712, 0.4742, 0.4145], ["Si", 0.2713, 0.7505, 0.4116], ["Si", 0.4784, 0.9641, 0.4095], ["Si", 0.7813, 0.2473, 0.4159], ["Si", 0.4735, 0.4551, 0.4183], ["Si", 0.7867, 0.757, 0.4137], ["Si", 0.1273, 0.3627, 0.3785], ["Si", 0.3802, 0.1149, 0.3696], ["Si", 0.1269, 0.8685, 0.3745], ["Si", 0.3788, 0.6056, 0.3736], ["Si", 0.6275, 0.3601, 0.3779], ["Si", 0.8789, 0.1164, 0.3701], ["Si", 0.6321, 0.8604, 0.3745], ["Si", 0.8794, 0.6167, 0.3695], ["Si", 0.0029, 0.2492, 0.3321], ["Si", 0.2454, 0.9961, 0.3312], ["Si", 0.0021, 0.749, 0.331], ["Si", 0.244, 0.492, 0.3331], ["Si", 0.5032, 0.2482, 0.3317], ["Si", 0.7458, 0.9948, 0.3316], ["Si", 0.4999, 0.7412, 0.3327], ["Si", 0.7425, 0.4938, 0.3327], ["Si", 0.125, 0.125, 0.2902], ["Si", 0.375, 0.375, 0.2902], ["Si", 0.125, 0.625, 0.2902], ["Si", 0.375, 0.875, 0.2902], ["Si", 0.625, 0.125, 0.2902], ["Si", 0.875, 0.375, 0.2902], ["Si", 0.625, 0.625, 0.2902], ["Si", 0.875, 0.875, 0.2902], ["Si", 0.0, 0.0, 0.2487], ["Si", 0.25, 0.25, 0.2487], ["Si", 0.0, 0.5, 0.2487], ["Si", 0.25, 0.75, 0.2487], ["Si", 0.5, 0.0, 0.2487], ["Si", 0.75, 0.25, 0.2487], ["Si", 0.5, 0.5, 0.2487], ["Si", 0.75, 0.75, 0.2487], ["Si", 0.125, 0.375, 0.2073], ["Si", 0.375, 0.125, 0.2073], ["Si", 0.125, 0.875, 0.2073], ["Si", 0.375, 0.625, 0.2073], ["Si", 0.625, 0.375, 0.2073], ["Si", 0.875, 0.125, 0.2073], ["Si", 0.625, 0.875, 0.2073], ["Si", 0.875, 0.625, 0.2073], ["Si", 0.0, 0.25, 0.1658], ["Si", 0.25, 0.0, 0.1658], ["Si", 0.0, 0.75, 0.1658], ["Si", 0.25, 0.5, 0.1658], ["Si", 0.5, 0.25, 0.1658], ["Si", 0.75, 0.0, 0.1658], ["Si", 0.5, 0.75, 0.1658], ["Si", 0.75, 0.5, 0.1658], ["Si", 0.125, 0.125, 0.1244], ["Si", 0.375, 0.375, 0.1244], ["Si", 0.125, 0.625, 0.1244], ["Si", 0.375, 0.875, 0.1244], ["Si", 0.625, 0.125, 0.1244], ["Si", 0.875, 0.375, 0.1244], ["Si", 0.625, 0.625, 0.1244], ["Si", 0.875, 0.875, 0.1244], ["Si", 0.995, 0.0114, 0.0807], ["Si", 0.2568, 0.2499, 0.0819], ["Si", 0.0037, 0.4943, 0.0853], ["Si", 0.2403, 0.7701, 0.0824], ["Si", 0.4981, 0.0089, 0.0797], ["Si", 0.7437, 0.2544, 0.0799], ["Si", 0.4958, 0.5053, 0.0836], ["Si", 0.7426, 0.7609, 0.0861], ["Si", 0.1429, 0.3892, 0.0426], ["Si", 0.3835, 0.1418, 0.0364], ["Si", 0.1143, 0.8951, 0.0352], ["Si", 0.3824, 0.6531, 0.047], ["Si", 0.6094, 0.3792, 0.039], ["Si", 0.8912, 0.1519, 0.0359], ["Si", 0.6357, 0.8892, 0.0397], ["Si", 0.8674, 0.6245, 0.0533], ["Si", 0.0536, 0.2616, 0.9948], ["Si", 0.1563, 0.003, 0.9709], ["Si", 0.9927, 0.7346, 0.0109], ["Si", 0.2302, 0.5625, 0.0088], ["Si", 0.4768, 0.2832, 0.988], ["Si", 0.762, 0.0217, 0.0009], ["Si", 0.5291, 0.742, 0.0019], ["Si", 0.7375, 0.5255, 0.0083], ["O", 0.4258, 0.8916, 0.8834], ["Ga", 0.2479, 0.7637, 0.5043], ["O", 0.479, 0.5355, 0.9108], ["O", 0.5181, 0.0094, 0.4549], ["Si", 0.9389, 0.2004, 0.7548], ["O", 0.5952, 0.1181, 0.6727], ["Si", 0.0726, 0.0422, 0.8862], ["Si", 0.5391, 0.7994, 0.7649], ["Si", 0.1184, 0.7469, 0.5935], ["O", 0.9242, 0.7231, 0.5137], ["O", 0.4262, 0.5079, 0.807], ["O", 0.5034, 0.3193, 0.7063], ["O", 0.511, 0.4399, 0.5516], ["O", 0.8192, 0.4941, 0.5102], ["Ga", 0.8971, 0.5312, 0.8313], ["O", 0.0598, 0.8311, 0.7949], ["Ga", 0.9868, 0.4846, 0.741], ["O", 0.2138, 0.0052, 0.8743], ["O", 0.731, 0.0526, 0.9537], ["Ga", 0.4323, 0.379, 0.599], ["O", 0.1652, 0.1372, 0.5367], ["O", 0.0164, 0.055, 0.4561], ["O", 0.0045, 0.6093, 0.9222], ["O", 0.4215, 0.8487, 0.6683], ["Si", 0.9723, 0.8581, 0.5295], ["O", 0.2308, 0.4875, 0.9001], ["Si", 0.3343, 0.9955, 0.9028], ["Si", 0.0988, 0.5509, 0.8892], ["Si", 0.4709, 0.0963, 0.5732], ["O", 0.3714, 0.2864, 0.7707], ["O", 0.8291, 0.9019, 0.7991], ["Si", 0.3765, 0.8512, 0.6193], ["Ga", 0.176, 0.0418, 0.491], ["O", 0.8018, 0.2264, 0.7738], ["Si", 0.7453, 0.3581, 0.7873], ["Ga", 0.4667, 0.675, 0.6824], ["O", 0.4078, 0.1256, 0.9011], ["O", 0.7936, 0.4029, 0.831], ["O", 0.347, 0.5625, 0.6682], ["O", 0.3776, 0.8556, 0.4177], ["O", 0.8296, 0.5137, 0.969], ["O", 0.1159, 0.5145, 0.6982], ["O", 0.8224, 0.1805, 0.631], ["Ga", 0.524, 0.7366, 0.5495], ["O", 0.1751, 0.6748, 0.552], ["O", 0.0095, 0.8356, 0.5777], ["Si", 0.699, 0.1864, 0.9308], ["O", 0.9016, 0.754, 0.971], ["O", 0.7597, 0.1646, 0.4564], ["O", 0.3032, 0.5736, 0.966], ["Si", 0.8739, 0.6174, 0.4843], ["O", 0.3682, 0.1087, 0.7132], ["Ga", 0.17, 0.5043, 0.5586], ["Ga", 0.672, 0.4998, 0.5485], ["O", 0.0154, 0.4426, 0.5556], ["O", 0.6265, 0.6217, 0.9913], ["Si", 0.4614, 0.3605, 0.8019], ["O", 0.5476, 0.881, 0.5239], ["O", 0.3836, 0.3556, 0.9563], ["Ga", 0.002, 0.5294, 0.6556], ["O", 0.9856, 0.9736, 0.8534], ["O", 0.7356, 0.3346, 0.6852], ["O", 0.8948, 0.5709, 0.6977], ["Ga", 0.255, 0.2658, 0.5488], ["O", 0.5986, 0.3526, 0.7839], ["O", 0.2975, 0.5053, 0.7438], ["O", 0.6154, 0.1142, 0.5778], ["O", 0.5066, 0.7749, 0.9544], ["O", 0.0173, 0.3276, 0.7598], ["O", 0.3877, 0.2186, 0.5846], ["Si", 0.9688, 0.9496, 0.805], ["O", 0.3189, 0.9217, 0.4956], ["O", 0.8149, 0.2717, 0.9265], ["O", 0.1476, 0.1457, 0.9859], ["O", 0.049, 0.1858, 0.8823], ["O", 0.2237, 0.695, 0.4544], ["O", 0.5133, 0.499, 0.4638], ["Ga", 0.4101, 0.5022, 0.507], ["O", 0.65, 0.8467, 0.8514], ["O", 0.7657, 0.6736, 0.4555], ["O", 0.0373, 0.3432, 0.9547], ["O", 0.2624, 0.4074, 0.5945], ["Ga", 0.589, 0.6487, 0.9289], ["O", 0.8742, 0.3636, 0.426], ["O", 0.6174, 0.6076, 0.6821], ["Si", 0.1081, 0.6954, 0.807], ["O", 0.2494, 0.6846, 0.792], ["O", 0.4137, 0.9845, 0.6005], ["O", 0.2641, 0.4168, 0.5171], ["Ga", 0.7078, 0.234, 0.5967], ["O", 0.0052, 0.446, 0.8693], ["Si", 0.3748, 0.2532, 0.7222], ["Si", 0.8696, 0.635, 0.9417], ["Ga", 0.8818, 0.1074, 0.4904], ["Ga", 0.7341, 0.5195, 0.7054], ["O", 0.5924, 0.2362, 0.9612], ["Si", 0.515, 0.9086, 0.8441], ["Si", 0.5052, 0.1652, 0.866], ["O", 0.576, 0.3273, 0.6281], ["O", 0.0182, 0.5821, 0.7882], ["Si", 0.5998, 0.2652, 0.6745], ["O", 0.9834, 0.5538, 0.4575], ["O", 0.2446, 0.1504, 0.4537], ["O", 0.9903, 0.0729, 0.7765], ["O", 0.5164, 0.0545, 0.8329], ["O", 0.6401, 0.1702, 0.8861], ["O", 0.792, 0.4687, 0.7561], ["O", 0.8801, 0.9708, 0.5226], ["Si", 0.8712, 0.2647, 0.6676], ["O", 0.0719, 0.6284, 0.6188], ["O", 0.7491, 0.659, 0.9138], ["Si", 0.2612, 0.4778, 0.6974], ["O", 0.3694, 0.3496, 0.4281], ["O", 0.4424, 0.0959, 0.5248], ["O", 0.0554, 0.99, 0.9335], ["O", 0.2287, 0.8258, 0.6146], ["O", 0.665, 0.7361, 0.7807], ["O", 0.4549, 0.7403, 0.6007], ["O", 0.4584, 0.8408, 0.8041], ["O", 0.45, 0.6862, 0.7457], ["Si", 0.8963, 0.3807, 0.5366], ["Si", 0.7499, 0.7893, 0.8183], ["O", 0.3939, 0.6675, 0.5188], ["O", 0.7719, 0.3711, 0.5686], ["Si", 0.3564, 0.5978, 0.775], ["O", 0.8366, 0.6843, 0.8363], ["O", 0.9225, 0.1833, 0.7052], ["O", 0.29, 0.9727, 0.9498], ["O", 0.564, 0.9018, 0.7318], ["O", 0.8813, 0.869, 0.4269], ["O", 0.1121, 0.6592, 0.8551], ["Ga", 0.4892, 0.0047, 0.6967], ["Si", 0.4616, 0.9708, 0.4986], ["O", 0.275, 0.329, 0.694], ["Si", 0.3531, 0.4844, 0.9308], ["O", 0.46, 0.293, 0.8458], ["O", 0.9159, 0.251, 0.517], ["O", 0.6691, 0.6587, 0.553], ["Ga", 0.9648, 0.3072, 0.9059], ["O", 0.9563, 0.3712, 0.6496], ["O", 0.1068, 0.6423, 0.0001], ["O", 0.1051, 0.8806, 0.5063]]}, "structure_after_r2scan": {"lattice_angstrom": [[10.88, 0.0, 0.0], [0.0, 10.88, 0.0], [0.0, 0.0, 32.805]], "sites_fractional": [["Si", 0.9761, 0.9706, 0.4121], ["Si", 0.2695, 0.2392, 0.4179], ["Si", 0.9678, 0.4719, 0.4139], ["Si", 0.2673, 0.7469, 0.4089], ["Si", 0.473, 0.9612, 0.4096], ["Si", 0.7812, 0.2427, 0.4144], ["Si", 0.4778, 0.4476, 0.4218], ["Si", 0.7816, 0.7541, 0.4109], ["Si", 0.1272, 0.3637, 0.3794], ["Si", 0.3766, 0.1164, 0.3714], ["Si", 0.1262, 0.8674, 0.373], ["Si", 0.3839, 0.6009, 0.3756], ["Si", 0.627, 0.3561, 0.3787], ["Si", 0.8801, 0.1137, 0.3692], ["Si", 0.6291, 0.8625, 0.3743], ["Si", 0.8784, 0.6141, 0.3685], ["Si", 0.0038, 0.2496, 0.3321], ["Si", 0.2454, 0.9976, 0.331], ["Si", 0.0003, 0.7476, 0.3303], ["Si", 0.2463, 0.4911, 0.3338], ["Si", 0.5001, 0.2467, 0.3321], ["Si", 0.745, 0.9941, 0.331], ["Si", 0.4992, 0.7401, 0.3329], ["Si", 0.7405, 0.492, 0.3324], ["Si", 0.125, 0.125, 0.2902], ["Si", 0.375, 0.375, 0.2902], ["Si", 0.125, 0.625, 0.2902], ["Si", 0.375, 0.875, 0.2902], ["Si", 0.625, 0.125, 0.2902], ["Si", 0.875, 0.375, 0.2902], ["Si", 0.625, 0.625, 0.2902], ["Si", 0.875, 0.875, 0.2902], ["Si", 0.0, 0.0, 0.2487], ["Si", 0.25, 0.25, 0.2487], ["Si", 0.0, 0.5, 0.2487], ["Si", 0.25, 0.75, 0.2487], ["Si", 0.5, 0.0, 0.2487], ["Si", 0.75, 0.25, 0.2487], ["Si", 0.5, 0.5, 0.2487], ["Si", 0.75, 0.75, 0.2487], ["Si", 0.125, 0.375, 0.2073], ["Si", 0.375, 0.125, 0.2073], ["Si", 0.125, 0.875, 0.2073], ["Si", 0.375, 0.625, 0.2073], ["Si", 0.625, 0.375, 0.2073], ["Si", 0.875, 0.125, 0.2073], ["Si", 0.625, 0.875, 0.2073], ["Si", 0.875, 0.625, 0.2073], ["Si", 0.0, 0.25, 0.1658], ["Si", 0.25, 0.0, 0.1658], ["Si", 0.0, 0.75, 0.1658], ["Si", 0.25, 0.5, 0.1658], ["Si", 0.5, 0.25, 0.1658], ["Si", 0.75, 0.0, 0.1658], ["Si", 0.5, 0.75, 0.1658], ["Si", 0.75, 0.5, 0.1658], ["Si", 0.125, 0.125, 0.1244], ["Si", 0.375, 0.375, 0.1244], ["Si", 0.125, 0.625, 0.1244], ["Si", 0.375, 0.875, 0.1244], ["Si", 0.625, 0.125, 0.1244], ["Si", 0.875, 0.375, 0.1244], ["Si", 0.625, 0.625, 0.1244], ["Si", 0.875, 0.875, 0.1244], ["Si", 0.9933, 0.0105, 0.0809], ["Si", 0.2582, 0.2458, 0.0814], ["Si", 0.0036, 0.4928, 0.0852], ["Si", 0.2389, 0.7698, 0.0822], ["Si", 0.4948, 0.0126, 0.0801], ["Si", 0.74, 0.2551, 0.0801], ["Si", 0.4949, 0.5052, 0.0837], ["Si", 0.7424, 0.7596, 0.0862], ["Si", 0.1384, 0.3814, 0.0418], ["Si", 0.3644, 0.1186, 0.0341], ["Si", 0.1076, 0.8904, 0.0351], ["Si", 0.3762, 0.6481, 0.0469], ["Si", 0.602, 0.3749, 0.0385], ["Si", 0.8844, 0.1484, 0.0364], ["Si", 0.6288, 0.8845, 0.0404], ["Si", 0.8628, 0.6194, 0.0538], ["Si", 0.0438, 0.2527, 0.9946], ["Si", 0.1403, 0.9901, 0.9703], ["Si", 0.9864, 0.7278, 0.011], ["Si", 0.2236, 0.5562, 0.0091], ["Si", 0.4669, 0.2701, 0.9902], ["Si", 0.7552, 0.0153, 0.0019], ["Si", 0.5224, 0.7375, 0.0022], ["Si", 0.7302, 0.521, 0.0099], ["O", 0.4013, 0.8661, 0.8808], ["Ga", 0.2187, 0.7503, 0.5002], ["O", 0.4687, 0.5248, 0.9113], ["O", 0.5022, 0.0074, 0.4561], ["Si", 0.9116, 0.1694, 0.7498], ["O", 0.5725, 0.0938, 0.6699], ["Si", 0.0528, 0.022, 0.8854], ["Si", 0.5186, 0.7733, 0.7629], ["Si", 0.0933, 0.7267, 0.5919], ["O", 0.8964, 0.7098, 0.5143], ["O", 0.4032, 0.4812, 0.8055], ["O", 0.4844, 0.2923, 0.7054], ["O", 0.4687, 0.4135, 0.5478], ["O", 0.7969, 0.4788, 0.5021], ["Ga", 0.8833, 0.5022, 0.8315], ["O", 0.0362, 0.8039, 0.7932], ["Ga", 0.9627, 0.4559, 0.7389], ["O", 0.1937, 0.986, 0.8729], ["O", 0.7261, 0.0432, 0.9543], ["Ga", 0.4014, 0.3597, 0.5967], ["O", 0.1376, 0.1164, 0.5364], ["O", 0.0086, 0.0453, 0.4555], ["O", 0.993, 0.5958, 0.9213], ["O", 0.4022, 0.8172, 0.6654], ["Si", 0.9502, 0.844, 0.5289], ["O", 0.2194, 0.4729, 0.9007], ["Si", 0.3139, 0.972, 0.9015], ["Si", 0.0858, 0.532, 0.8894], ["Si", 0.4384, 0.0772, 0.5733], ["O", 0.3544, 0.2592, 0.77], ["O", 0.8064, 0.8729, 0.7997], ["Si", 0.3536, 0.825, 0.6166], ["Ga", 0.159, 0.0326, 0.4888], ["O", 0.7756, 0.1979, 0.7693], ["Si", 0.7273, 0.3308, 0.7848], ["Ga", 0.4447, 0.6472, 0.6807], ["O", 0.3908, 0.0999, 0.9001], ["O", 0.7857, 0.3706, 0.8276], ["O", 0.3283, 0.5301, 0.6661], ["O", 0.3748, 0.8499, 0.4177], ["O", 0.8198, 0.5058, 0.9698], ["O", 0.0957, 0.484, 0.696], ["O", 0.7919, 0.1677, 0.6244], ["Ga", 0.4946, 0.7124, 0.5433], ["O", 0.1478, 0.6557, 0.5503], ["O", 0.9862, 0.8194, 0.5773], ["Si", 0.6844, 0.173, 0.931], ["O", 0.8959, 0.7445, 0.9705], ["O", 0.7528, 0.1596, 0.4546], ["O", 0.2949, 0.5648, 0.9658], ["Si", 0.8554, 0.6089, 0.4816], ["O", 0.3525, 0.0801, 0.7131], ["Ga", 0.1329, 0.4863, 0.5558], ["Ga", 0.6235, 0.4713, 0.5253], ["O", 0.9733, 0.4374, 0.5562], ["O", 0.6202, 0.6174, 0.9919], ["Si", 0.4428, 0.3344, 0.8014], ["O", 0.5143, 0.8636, 0.5222], ["O", 0.3743, 0.3445, 0.9576], ["Ga", 0.9823, 0.5036, 0.6534], ["O", 0.9681, 0.9542, 0.8511], ["O", 0.7116, 0.3107, 0.6815], ["O", 0.874, 0.543, 0.6952], ["Ga", 0.2213, 0.2481, 0.549], ["O", 0.5804, 0.3318, 0.7838], ["O", 0.2776, 0.4782, 0.7417], ["O", 0.5825, 0.0972, 0.5775], ["O", 0.4984, 0.7673, 0.9543], ["O", 0.9917, 0.2957, 0.7545], ["O", 0.3532, 0.1976, 0.5858], ["Si", 0.9458, 0.9234, 0.8036], ["O", 0.2929, 0.9105, 0.491], ["O", 0.7948, 0.2647, 0.924], ["O", 0.1318, 0.1365, 0.9811], ["O", 0.0271, 0.1654, 0.8813], ["O", 0.204, 0.689, 0.4492], ["O", 0.5162, 0.4757, 0.4717], ["Ga", 0.3696, 0.4787, 0.5043], ["O", 0.6256, 0.8138, 0.8502], ["O", 0.7516, 0.668, 0.4518], ["O", 0.0211, 0.3336, 0.9543], ["O", 0.2282, 0.3875, 0.5916], ["Ga", 0.5795, 0.6383, 0.9296], ["O", 0.8728, 0.3595, 0.4257], ["O", 0.5951, 0.5814, 0.6812], ["Si", 0.0871, 0.6687, 0.8049], ["O", 0.2275, 0.6591, 0.7888], ["O", 0.3867, 0.9629, 0.6007], ["O", 0.2227, 0.3969, 0.5142], ["Ga", 0.6769, 0.2232, 0.59], ["O", 0.9914, 0.426, 0.8699], ["Si", 0.3572, 0.2251, 0.7216], ["Si", 0.86, 0.6254, 0.9421], ["Ga", 0.8706, 0.097, 0.4891], ["Ga", 0.7134, 0.4919, 0.7026], ["O", 0.5788, 0.2218, 0.9613], ["Si", 0.494, 0.8827, 0.8426], ["Si", 0.4905, 0.1398, 0.8661], ["O", 0.5459, 0.3076, 0.626], ["O", 0.9991, 0.5528, 0.7863], ["Si", 0.5754, 0.2413, 0.6711], ["O", 0.9737, 0.5528, 0.4572], ["O", 0.2334, 0.1539, 0.4559], ["O", 0.962, 0.0422, 0.7722], ["O", 0.5039, 0.029, 0.8329], ["O", 0.6235, 0.1482, 0.8868], ["O", 0.7723, 0.4403, 0.753], ["O", 0.863, 0.9604, 0.5213], ["Si", 0.845, 0.2401, 0.6629], ["O", 0.047, 0.6102, 0.6183], ["O", 0.7397, 0.6504, 0.9142], ["Si", 0.2407, 0.4473, 0.6958], ["O", 0.3633, 0.3528, 0.4336], ["O", 0.4091, 0.0791, 0.5251], ["O", 0.0373, 0.9725, 0.9328], ["O", 0.2055, 0.8014, 0.6137], ["O", 0.6432, 0.7087, 0.779], ["O", 0.4288, 0.7173, 0.5953], ["O", 0.4388, 0.82, 0.8014], ["O", 0.4287, 0.6596, 0.7442], ["Si", 0.8646, 0.3695, 0.5322], ["Si", 0.7271, 0.7583, 0.8175], ["O", 0.3601, 0.6467, 0.5131], ["O", 0.727, 0.3505, 0.5563], ["Si", 0.335, 0.5708, 0.7732], ["O", 0.8133, 0.6513, 0.8342], ["O", 0.8921, 0.1529, 0.7], ["O", 0.2704, 0.9499, 0.9482], ["O", 0.5445, 0.872, 0.7285], ["O", 0.8769, 0.8632, 0.4262], ["O", 0.0952, 0.6346, 0.8529], ["Ga", 0.4711, 0.9773, 0.694], ["Si", 0.4352, 0.9592, 0.4969], ["O", 0.2557, 0.2986, 0.6935], ["Si", 0.3437, 0.4718, 0.9317], ["O", 0.4437, 0.2666, 0.8451], ["O", 0.9054, 0.2405, 0.5155], ["O", 0.6317, 0.6244, 0.5423], ["Ga", 0.9496, 0.2878, 0.9067], ["O", 0.9357, 0.3455, 0.6476], ["O", 0.1011, 0.6368, 0.9992], ["O", 0.0828, 0.8631, 0.5059]]}, "definitions": "The barrier for holes is the channel's valence edge less the insulator's, and that for electrons is the insulator's conduction edge less the channel's. By our own rule, the glass's valence edge passes over one filled level for every 20 anions, which in oxides usually puts it 0.2 to 0.7 eV under the highest, and with nitrogen can put it further. Its conduction edge passes over up to as many empty levels that are spread over fewer than ten atoms.", "run_times": ["r²SCAN and HSE06 on the channel's crystal in our DFT code (8 atoms): 26 s on 16 vCPUs (Intel Xeon).", "melt, quench and vibrations of the glass with PET-MAD, 6 runs (112 atoms): 2,393 to 4,398 s each on 4 vCPUs (AMD EPYC).", "r²SCAN relaxation of the glass in our DFT code, 6 runs (112 atoms): 117 to 2,294 s each on 16 vCPUs (AMD EPYC, Intel Xeon).", "levels of the glass in our DFT code, once with HSE06 and twice with dielectric-dependent PBE0, 6 runs (112 atoms): 257 to 358 s each on 16 vCPUs (AMD EPYC).", "melt and quench of the insulator on the channel with PET-MAD, 10 runs (230 atoms): 650 to 1,259 s each on 16 vCPUs (AMD EPYC, Intel Xeon).", "r²SCAN relaxation of the stack in our DFT code, 10 runs (230 atoms): 175 to 527 s each on 16 vCPUs (AMD EPYC, Intel Xeon)."]}